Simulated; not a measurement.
{"formula": "CaGa2SnO6", "space_group": "R-3", "property": "effective masses", "method": {"name": "r²SCAN without spin–orbit coupling or phonons, as the bare bands' conductivity masses, averaged over each edge's carriers at 300 K", "program": "The DFT code and BoltzTraP2 26.3.1", "known_error": "We have no test on bands as narrow as its holes', whose masses depend strongly on the functional, and whose real carriers often hop as small polarons, while in our tests the electrons' masses of 12 semiconductors were 8% off HSE06's."}, "notes": ["A carrier's mass is the harmonic mean over directions.", "The distance to the next band is the least at one k-point, among the states within 0.1 eV of the edge.", "Coordinates of k are in the reciprocal axes of the conventional cell.", "The remaining notes are on the crystal's structure and ground state.", "The gap in r²SCAN is typically 20 to 30% too narrow, by our tests."], "caution": "Some of these results are doubtful; see the notes after them.", "values": {"electron_mass_mₑ": 0.37, "electron_masses_by_direction_mₑ": {"in the ab plane": 0.33, "along c": 0.49}, "electron_density_of_states_mass_mₑ": 0.37, "effective_density_of_conduction_states_at_300_K_per_cm3": 5.6e+18, "conduction_bottom_at": "Γ", "distance_to_the_next_conduction_band_eV": 3.62, "hole_mass_mₑ": 4.1, "hole_masses_by_direction_mₑ": {"in the ab plane": 2.9, "along c": 22}, "hole_density_of_states_mass_mₑ": 18, "effective_density_of_valence_states_at_300_K_per_cm3": 2e+21, "valence_top_at": "near k = (0.22, 0.23, 0.09)", "distance_to_the_next_valence_band_eV": 0.0}, "structure": {"cell": {"a": 5.201, "c": 16.561}, "sites": [["Ca", "3a", 0, 0, 0], ["Ga", "6c", 0, 0, 0.1823], ["Sn", "3b", 0, 0, 0.5], ["O", "18f", 0.0028, 0.3192, 0.8967]], "relaxed_in": "r²SCAN", "starting_structure": "a calculated one from the Open Quantum Materials Database"}, "ground_state": {"method": "r²SCAN", "program": "dft", "energy_above_hull_meV_per_atom": 53, "magnetic_order": "none"}, "notes_on_the_results": {"notes": ["A check of the slopes at some points suggests that the interpolation makes the holes about 8% too heavy."]}, "run_times": {"this_property": ["r²SCAN single point with band energies, 2 runs (10 atoms, 81 k-points): 6 s (bands at 1 k-point) and 10 s (bands at 78 k-points) on 4 vCPUs (AMD EPYC).", "r²SCAN single point with band energies, 4 runs (10 atoms, 81 k-points): from 8 s to 16 s (both of those: bands at 320 k-points) on 16 vCPUs (AMD EPYC), summing to 46 s.", "BoltzTraP2, band interpolation and Boltzmann transport (10 atoms, 7 bands, 616 irreducible k-points): 14 s on 4 vCPUs (Intel Xeon).", "Together these used 14 vCPU-minutes."]}}